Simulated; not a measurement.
{"formula": "Ca4AgAu3", "space_group": "Pmm2", "property": "relaxed structure and formation energy", "method": {"name": "r²SCAN", "program": "dft", "known_error": "On alloys and other crystals with few anions or none in our tests, it missed measured formation enthalpies by 0.05 eV per atom and volumes by 1.5% on average. Its competing phases and elements may have used any of our builds. Put on one zero, their energies agreed within 0.13 meV per atom in nine of ten, but about one magnetic run in fifty ended in another state."}, "notes": ["A learned potential took the relaxation's first steps, and DFT finished it. No distortion of lower symmetry was looked for, except any that an order of spins or orbitals brings, so the crystal may be unstable against one.", "The values with spin–orbit coupling rest on a further run, with no atom moved. All the others leave it out.", "The hull is built from a list of measured and predicted phases of these elements, in the same method. Most of those were relaxed by a learned potential and then loosely by DFT, which in a few left the potential's cell as it was.", "In our tests the cohesive energies of 22 transition metals missed by 0.4 eV per atom on average, and a compound carries its elements' errors in proportion.", "The states at the Fermi level are averaged over about 0.1 eV.", "A label such as Ca1 counts that element's sites, in the structure's order.", "The formation energy is relative to fcc Ca, fcc Ag and fcc Au.", "Our list of phases has no other structure of this formula, so none was compared."], "values": {"formation_energy_eV_per_atom": -0.716, "energy_above_hull_meV_per_atom": 4, "cohesive_energy_eV_per_atom": 3.4, "band_gap_eV": 0.0, "states_at_fermi_level_per_eV_per_atom": 0.61, "unenhanced_sommerfeld_coefficient_mJ_per_K2_per_mol_of_atoms": 1.44, "density_g_per_cm3": 6.98, "volume_Å3_per_atom": 25.54, "magnetic_order": "none", "formation_energy_with_spin_orbit_eV_per_atom": -0.721, "band_gap_with_spin_orbit_eV": 0.0, "states_at_fermi_level_with_spin_orbit_per_eV_per_atom": 0.61, "dimensions_of_bonding": 3, "is_polar": true, "nearest_neighbours_Å": {"Ag–Au": 2.86, "Au–Au": 2.91, "Ca–Au": 3.06}, "neighbours": {"Ca1": "6 Au (4 at 3.11 and 2 at 3.12 Å), 1 Ag at 3.21 Å and 8 Ca (2 at 3.82, 4 at 3.93 and 2 at 4.00 Å)", "Ca2": "7 Au (4 at 3.12, 1 at 3.14 and 2 at 3.16 Å) and 6 Ca (2 at 3.82 and 4 at 3.88 Å)", "Ca3": "5 Au (1 at 3.06 and 4 at 3.14 Å), 2 Ag at 3.16 Å and 8 Ca (4 at 3.88, 2 at 3.92 and 2 at 4.00 Å)", "Ca4": "3 Au (1 at 3.09 and 2 at 3.14 Å), 4 Ag at 3.13 Å and 8 Ca (2 at 3.92, 4 at 3.93 and 2 at 4.00 Å)", "Ag": "2 Au at 2.86 Å and 7 Ca (4 at 3.13, 2 at 3.16 and 1 at 3.21 Å)", "Au1": "2 Ag at 2.86 Å and 7 Ca at 3.14 Å", "Au2 and Au3": "2 Au at 2.91 Å and 7 Ca at 3.06 to 3.16 Å"}, "lowest_mixture_of_other_formulas": [{"formula": "Ca2AgAu", "space_group": "Pmc2_1", "share_of_atoms": 0.5, "formation_energy_eV_per_atom": -0.586, "structure_is_from": "OQMD"}, {"formula": "CaAu", "space_group": "P2_1/m", "share_of_atoms": 0.5, "formation_energy_eV_per_atom": -0.853, "structure_is_by_analogy": true}], "energy_above_that_mixture_meV_per_atom": 4}, "structure": {"cell": {"a": 4, "b": 4.601, "c": 11.099}, "sites": [["Ca", "1a", 0, 0, 0], ["Ca", "1b", 0, 0.5, 0.2752], ["Ca", "1c", 0.5, 0, 0.4911], ["Ca", "1d", 0.5, 0.5, 0.7766], ["Ag", "1a", 0, 0, 0.7111], ["Au", "1b", 0, 0.5, 0.558], ["Au", "1c", 0.5, 0, 0.2158], ["Au", "1d", 0.5, 0.5, 0.055]], "relaxed_in": "r²SCAN", "before_relaxation": {"source": "a calculated one from the Alexandria database", "space_group": "Pmm2", "cell": {"a": 3.953, "b": 4.721, "c": 11.15}, "sites": [["Ca", "1a", 0, 0, 0], ["Ca", "1b", 0, 0.5, 0.2748], ["Ca", "1c", 0.5, 0, 0.4918], ["Ca", "1d", 0.5, 0.5, 0.7756], ["Ag", "1a", 0, 0, 0.7132], ["Au", "1b", 0, 0.5, 0.5567], ["Au", "1c", 0.5, 0, 0.2169], ["Au", "1d", 0.5, 0.5, 0.0533]]}}, "notes_on_the_results": {"notes": ["The relaxed crystal is itself among the listed phases, one from Alexandria.", "No lower state came from starting with parallel or opposed spins."]}, "run_times": {"relaxation_and_ground_state": ["The learned potential PET-MAD, first guess at the structure, which DFT may not use (8 atoms): 15 s on 4 vCPUs (Intel Xeon).", "r²SCAN single point, 14 runs (8 atoms): from 15 s (192 k-points, light settings) to 39 s (432 k-points) on 4 vCPUs (AMD EPYC), summing to 6.7 min.", "r²SCAN single point (16 atoms, 96 k-points, spin-polarised, light settings): 24 s on 16 vCPUs (AMD EPYC).", "r²SCAN relaxation, 2 runs (8 atoms): 12 s (192 k-points, 4 steps) and 17 s (432 k-points, 5 steps) on 16 vCPUs (AMD EPYC).", "r²SCAN single point with band energies (8 atoms, 240 k-points, bands at 210 k-points): 14 s on 16 vCPUs (AMD EPYC).", "r²SCAN single point with density of states (8 atoms, 147 k-points, 1,176-point k-mesh for the density of states): 12 s on 16 vCPUs (AMD EPYC).", "r²SCAN+SOC single point with density of states (8 atoms, 147 k-points, 1,176-point k-mesh for the density of states): 45 s on 16 vCPUs (AMD EPYC).", "Together these used 61 vCPU-minutes."]}}